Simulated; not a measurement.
{"formula": "CoNbO4", "space_group": "C2/m", "property": "point defect", "of": {"defect": "Cl on O's site", "site": ["O", "4i", 0.1438, 0, 0.0272]}, "method": {"name": "DD-RSH-CAM supercell at one k-point, with the atoms held where r²SCAN left them after a search in PBEsol, and corrected for its size", "program": "VASP 6.6.1, with our DFT code for the band gap and the permittivities, and pydefect 0.10.1 for the correction", "known_error": "Seventeen donors' levels were 0.19 eV from measured ones on average, but the six deeper than 0.1 eV were 0.4 off and the worst 1.7."}, "notes": ["The host's Co may turn high-spin beside a defect, which wasn't sought, so lower states may have been missed.", "The remaining notes are on the crystal's structure and ground state.", "The gap in r²SCAN is typically 20 to 30% too narrow, by our tests."], "caution": "Some of these results are doubtful; see the notes after them.", "structure": {"cell": {"a": 12.076, "b": 3.794, "c": 6.447, "beta": 107.84}, "sites": [["Co", "4i", 0.2047, 0, 0.3278], ["Nb", "4i", 0.1048, 0, 0.7371], ["O", "4i", 0.0571, 0, 0.3623], ["O", "4i", 0.1438, 0, 0.0272], ["O", "4i", 0.2635, 0, 0.6384], ["O", "4i", 0.3582, 0, 0.3021]], "relaxed_in": "r²SCAN", "starting_structure": "a measured one from the Crystallography Open Database"}, "values": {"stable_charges": null, "transition_levels": null}, "ground_state": {"method": "r²SCAN", "program": "our DFT code", "energy_above_hull_meV_per_atom": 38, "magnetic_order": "none"}, "notes_on_the_results": {"notes": ["Charges from +1 to −1 were calculated, in a supercell of 96 atoms whose images lie 10.0 Å apart. There, at one mean-value k-point, away from Γ, VASP relaxed twelve defect structures with PBEsol, and then, with r²SCAN, the best at each charge that the defect held. A relaxation stops, often at its first step in the second functional, once it is predicted to gain under 4 meV more in the first or 8 meV in the second, and that gain is counted. One that runs out of steps may have up to 50 meV left. The size correction (after Kumagai and Oba) uses a static permittivity of 8.9 to 18.2 by axis. Of three sites it is on the one that is lowest at a charge of +1, by 0.10 and 1.43 eV in PBEsol. Its other charges were started only there, and on another site its levels may differ. Of the four sites that O has, only three were calculated.", "VASP then ran DD-RSH-CAM on two of the defect's structures and on the perfect cell, with the atoms held. Those are the states that were stable in r²SCAN or might become so, and the hybrid hasn't tested any other charge. The valence-band top is the perfect cell's highest level, moved by r²SCAN's step from its k-point to the true top, and the gap of 5.5 eV is DD-RSH-CAM's by our DFT code. DD-RSH-CAM's share of exact exchange falls from 100% at short range to 14% at long range, which is the inverse of the crystal's electronic permittivity, and is half way between at 0.4 Å. Where a band edge is made of d levels whose shell isn't full, DD-RSH-CAM's gap can be far too wide: by 1 to 3 eV in the monoxides from MnO to NiO (Liu et al., 2020, J. Phys.: Condens. Matter 32, 015502). In our tests it is 0.7 eV too wide in TiO₂, whose shell is empty, and in LiCoO₂, whose cobalt has no moment, it is 6.5 eV where HSE06 gives 4.2.", "Its levels in DD-RSH-CAM aren't settled, since not every run finished soundly.", "Counting from the valence-band top, the study from r²SCAN's energies, in HSE06's gap of 3.4 eV, has (+1/0) at 3.25 eV. That puts (+1/0) 0.12 eV below HSE06's conduction-band bottom. Not all of that study's levels are settled.", "These further numbers aren't settled. DD-RSH-CAM has only a state at a charge of +1, and so no level.", "The remaining notes are on the crystal's structure and ground state.", "Learned potentials relaxed some other structures of this formula and put them higher, and DFT didn't calculate them, so one may still be lower."]}, "run_times": {"this_property": ["Our DFT code, r²SCAN DFPT permittivity and Born charges with their ground state (12 atoms, 160 k-points, further k-points of its own for the field's response): 84 s on 16 vCPUs (AMD EPYC).", "Our DFT code, RPA@r²SCAN dielectric matrix at one q-point with its ground state (12 atoms, 6 k-points, 1,262 empty bands, 150 eV screening cutoff): 23 s on 16 vCPUs (AMD EPYC).", "Our DFT code, DD-RSH-CAM single point (12 atoms, 135 k-points): 97 s on 16 vCPUs (AMD EPYC).", "Our DFT code, DD-RSH-CAM's screened stand-in single point with band energies (12 atoms, 135 k-points, bands at 4 k-points): 2.1 min on 16 vCPUs (AMD EPYC).", "Our DFT code, r²SCAN single point (12 atoms, 72 k-points): 6 s on 4 vCPUs (AMD EPYC).", "Our DFT code, HSE06 single point with band energies (12 atoms, 135 k-points, bands at 4 k-points): 2.2 min on 16 vCPUs (AMD EPYC).", "Our DFT code, r²SCAN single point with band energies (12 atoms, 128 k-points, bands at 4 k-points): 12 s on 4 vCPUs (AMD EPYC).", "Our DFT code, r²SCAN DFPT Γ-point phonons, permittivity and Born charges with their ground state (12 atoms, 160 k-points, further k-points of its own for the field's response): 1.7 min on 16 vCPUs (AMD EPYC).", "pydefect, finite-size charge corrections, 13 runs: 2 to 4 s each on 4 vCPUs, summing to 33 s.", "Its runs, timed or not, include those on the perfect crystal, and the semilocal search for the defect's structures."]}}